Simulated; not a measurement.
{"formula": "AlTaO4", "space_group": "I4_1md", "property": "point defect", "of": {"defect": "interstitial H"}, "method": {"name": "DD-RSH-CAM supercell at one k-point, with the atoms held where r²SCAN left them after a search in PBEsol, and corrected for its size", "program": "VASP 6.6.1, with our DFT code for the band gap and the permittivities, and pydefect 0.10.1 for the correction"}, "notes": ["Charges from +1 to −1 were calculated, in a supercell of 96 atoms whose images lie 10.9 Å apart. There, at one mean-value k-point, away from Γ, VASP relaxed twelve defect structures with PBEsol, and then, with r²SCAN, the best at each charge that the defect held. A relaxation stops, often at its first step in the second functional, once it is predicted to gain under 4 meV more in the first or 8 meV in the second, and that gain is counted. One that runs out of steps may have up to 50 meV left. The size correction (after Kumagai and Oba) uses a static permittivity of 18 to 35 by axis.", "Only its likeliest places were calculated, so a lower one may have been missed. Only the nearest neighbours are listed, so longer bonds may be left out.", "The remaining notes are on the crystal's structure and ground state.", "In a wide-gap oxide of Ti, V, Nb, Ta, Mo or W, the gap in r²SCAN is typically 0 to 15% below the measured edge of absorption, by our tests."], "caution": "Some of these results are doubtful; see the notes after them.", "values": {"host_band_gap_eV": 5.56, "stable_charges": [1, 0, -1], "transition_levels": [{"charges": "+1/0", "above_valence_band_eV": 4.71, "below_conduction_band_eV": 0.85}, {"charges": "0/-1", "above_valence_band_eV": 5.15, "below_conduction_band_eV": 0.41}]}, "structure": {"cell": {"a": 6.468, "c": 5.914}, "sites": [["Al", "4a", 0, 0, 0], ["Ta", "4a", 0, 0, 0.4895], ["O", "8b", 0, 0.1941, 0.7623], ["O", "8b", 0, 0.1997, 0.2486]], "relaxed_in": "r²SCAN", "starting_structure": "a calculated one from the Alexandria database"}, "ground_state": {"method": "r²SCAN", "program": "our DFT code", "energy_above_hull_meV_per_atom": 42, "magnetic_order": "none"}, "notes_on_the_results": {"notes": ["VASP then ran DD-RSH-CAM on three of the defect's structures and on the perfect cell, with the atoms held. Those are the states that were stable in r²SCAN or might become so, and the hybrid hasn't tested any other charge. The valence-band top is the perfect cell's highest level, moved by r²SCAN's step from its k-point to the true top, and the gap of 5.6 eV is DD-RSH-CAM's by our DFT code. These values leave out spin–orbit coupling, which narrows the ground state's gap by 0.03 eV. DD-RSH-CAM's share of exact exchange falls from 100% at short range to 23% at long range, which is the inverse of the crystal's electronic permittivity, and is half way between at 0.3 Å. Where a band edge is made of d levels whose shell isn't full, DD-RSH-CAM's gap can be far too wide: by 1 to 3 eV in the monoxides from MnO to NiO (Liu et al., 2020, J. Phys.: Condens. Matter 32, 015502). In our tests it is 0.7 eV too wide in TiO₂, whose shell is empty, and in LiCoO₂, whose cobalt has no moment, it is 6.5 eV where HSE06 gives 4.2.", "As the Fermi level rises through the gap, the defect's charge goes from +1 to 0, then −1. (+1/0) lies 4.71 eV above the valence-band top and 0.85 eV below the conduction-band bottom. (0/−1) lies 5.15 eV above the valence-band top and 0.41 eV below the conduction-band bottom.", "Counting from the valence-band top, the study from r²SCAN's energies, in HSE06's gap of 4.3 eV, has (+1/0) at 3.65 eV; (0/−1) unsettled at 4.26 eV. That puts (+1/0) 0.63 eV below HSE06's conduction-band bottom. That study's energy at a charge of 0 isn't plain r²SCAN's, whose self-interaction tends to spread a carrier. The trapped electron's energy is taken from its orbital, as calculated in the same structure without that carrier.", "At a charge of +1, it has 1 O at 0.99 Å. At a charge of 0, with one unpaired electron and 84% of the atoms' spin on one Ta, it has 1 O at 0.98 Å. At a charge of −1, it has 2 Ta at 1.69 to 1.76 Å and 4 O at 1.83 to 2.05 Å.", "With self-interaction taken out, the study in r²SCAN traps an electron 0.63 eV from the conduction-band bottom, at a charge of 0. Methods can differ by half an eV or more on such a carrier, even on one structure.", "In the study in r²SCAN, the last electron at a charge of −1 is bound hardly more deeply, if at all, than one that traps itself in the perfect crystal, which gains 0.26 eV with its self-interaction avoided. So it may belong or pass to the host, and that charge may not be stable.", "The remaining notes are on the crystal's structure and ground state.", "The crystal lies 42 meV per atom above another structure of this formula, a measured one (COD 9004254) in space group Pbcn."], "on_the_method": {"known_error": "This sort of defect wasn't checked systematically, but donors' levels deeper than 0.1 eV were 0.4 eV from measured ones on average, and anion vacancies' 0.2 eV."}}, "run_times": {"this_property": ["Our DFT code, r²SCAN DFPT permittivity and Born charges with their ground state (12 atoms, 72 k-points, further k-points of its own for the field's response): 44 s on 4 vCPUs (Intel Xeon).", "Our DFT code, RPA@r²SCAN dielectric matrix at one q-point with its ground state (12 atoms, 4 k-points, 1,110 empty bands, 150 eV screening cutoff): 38 s on 16 vCPUs (Intel Xeon).", "Our DFT code, DD-RSH-CAM single point (12 atoms, 45 k-points): 11 s on 16 vCPUs (Intel Xeon).", "Our DFT code, r²SCAN single point (12 atoms, 72 k-points): 15 s on 4 vCPUs (Intel Xeon).", "Our DFT code, HSE06 single point (12 atoms, 45 k-points): 11 s on 16 vCPUs (AMD EPYC).", "Our DFT code, r²SCAN single point with band energies (12 atoms, 192 k-points, bands at 4 k-points): 7 s on 4 vCPUs (Intel Xeon).", "Our DFT code, r²SCAN DFPT Γ-point phonons, permittivity and Born charges with their ground state (12 atoms, 72 k-points, further k-points of its own for the field's response): 22 s on 16 vCPUs (AMD EPYC).", "pydefect, finite-size charge corrections, 22 runs: 2 to 3 s each on 4 vCPUs, summing to 51 s.", "Its runs, timed or not, include those on the perfect crystal, and the semilocal search for the defect's structures."]}}